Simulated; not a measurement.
{"formula": "MnAlSiO5", "space_group": "Pnnm", "property": "band gap and magnetic moments under pressure", "method": {"name": "r²SCAN+U (U = 1.7 eV on Mn), from cells of slightly less and more volume with the shape and atoms relaxed, at 0 K", "program": "dft", "known_error": "In our tests of r²SCAN on nine mostly stiff crystals without moments, the gap's dE/d ln V was on average 1.0 eV from the measured one and its dE/dP 7 meV per GPa, though a soft crystal's error per GPa can be many times that, and those tests say nothing of a magnet's slopes."}, "notes": ["The remaining notes are on the crystal's structure and ground state.", "In our tests on oxides, the gap in r²SCAN with a U missed measured ones by 0.5 eV on average, and was about as often too wide as too narrow.", "r²SCAN+U can choose the wrong magnetic order, or give one to a crystal that really has none."], "values": {"gap_slope_with_pressure_meV_per_GPa": -27.4, "gap_slope_with_log_volume_eV": 3.61, "least_direct_gap_slope_with_log_volume_eV": 3.27, "log_moment_slope_with_log_volume": 0.1, "hydrostatic_bulk_modulus_GPa": 132}, "structure": {"cell": {"a": 8.027, "b": 8.114, "c": 5.65}, "sites": [["Mn", "4e", 0, 0, 0.2434], ["Al", "4g", 0.1233, 0.3637, 0], ["Si", "4g", 0.2511, 0.7444, 0], ["O", "4g", 0.0736, 0.1388, 0], ["O", "4g", 0.1052, 0.6012, 0], ["O", "4g", 0.4257, 0.6386, 0], ["O", "8h", 0.2489, 0.8557, 0.2382]], "relaxed_in": "r²SCAN+U (U = 1.7 eV on Mn)", "starting_structure": "a calculated one from the Materials Project"}, "ground_state": {"method": "r²SCAN+U", "program": "dft", "energy_above_hull_meV_per_atom": 0, "band_gap_eV": 2.29, "magnetic_order": "antiferromagnetic"}, "notes_on_the_results": {"notes": ["With 2% less and more volume (steps of 0.02 in ln V), and the shape and atoms relaxed, in the same magnetic order, the pressure changes by +2.76 and −2.51 GPa, which is a bulk modulus of 132 GPa. Each 1% of volume changes a by 0.48%, b by 0.33% and c by 0.18%.", "The r²SCAN+U gap changes by −72 meV when squeezed and by +72 meV when stretched, so dE/d ln V is 3.61 eV and dE/dP is −27.4 meV per GPa.", "The least direct gap changes by −66 meV when squeezed and by +65 meV when stretched, so its dE/d ln V is 3.27 eV and its dE/dP is −24.8 meV per GPa.", "The integral of the spin density's size, which is 0.51 μB per atom, changes by −0.21% when squeezed and by +0.20% when stretched, so d ln m/d ln V is 0.10."]}, "run_times": {"this_property": ["r²SCAN+U relaxation in a fixed cell, 6 runs (32 atoms, 120 k-points, spin-polarised): from 51 s (2 steps) to 1.8 min (5 steps) on 16 vCPUs (AMD EPYC), summing to 8.0 min.", "r²SCAN+U single point with band energies, 3 runs (32 atoms, 120 k-points, bands at 48 k-points, spin-polarised): 49 to 57 s each on 16 vCPUs (AMD EPYC), summing to 2.6 min.", "Together these used 2.8 vCPU-hours."]}}